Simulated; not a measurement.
{"formula": "K2Te", "space_group": "Fm-3m", "property": "point defect", "of": {"defect": "interstitial Te"}, "method": {"name": "r²SCAN+rVV10 supercell at one k-point, searched from several starting structures in PBEsol, corrected for its size, and set against HSE06's band edges", "program": "VASP 6.6.1, with our DFT code for the band edges and the permittivity, and pydefect 0.10.1 for the correction"}, "notes": ["Charges from +4 to −2 were calculated, in a supercell of 48 atoms whose images lie 14.1 Å apart. There, at one mean-value k-point, away from Γ, VASP relaxed 27 defect structures with PBEsol, and then, with r²SCAN+rVV10, the best at each charge that the defect held. A relaxation stops, often at its first step in the second functional, once it is predicted to gain under 4 meV more in the first or 8 meV in the second, and that gain is counted. One that runs out of steps may have up to 50 meV left. The size correction (after Kumagai and Oba) uses a static permittivity of 5.4.", "The remaining notes are on the crystal's structure and ground state.", "The gap in r²SCAN+rVV10 is typically 20 to 30% too narrow, by our tests.", "With spin–orbit coupling a gap in r²SCAN+rVV10 is usually too narrow, so it needn't be nearer the real one than the gap without."], "caution": "Some of these results are doubtful; see the notes after them.", "structure": {"cell": {"a": 8.12}, "sites": [["K", "8c", 0.25, 0.25, 0.25], ["Te", "4a", 0, 0, 0]], "relaxed_in": "r²SCAN+rVV10", "starting_structure": "a measured one from the Crystallography Open Database"}, "values": {"host_band_gap_eV": 2.99, "stable_charges": [2, 0, -1, -2], "further_charges_may_be_stable": true, "transition_levels": [{"charges": "+2/0", "above_valence_band_eV": 0.45, "below_conduction_band_eV": 2.54}, {"charges": "0/-1", "above_valence_band_eV": 1.87, "below_conduction_band_eV": 1.12}, {"charges": "-1/-2", "above_valence_band_eV": 2.24, "below_conduction_band_eV": 0.75}], "formation_energy_with_fermi_level_at_valence_band_top_eV": {"+3": 1.01, "+2": 0.38, "+1": 0.9, "0": 1.28, "-1": 3.15, "-2": 5.39}, "formation_energy_with_fermi_level_in_mid_gap_eV": 1.28, "growth_for_these_energies": {"favours_the_defect": "most", "chemical_potentials_from_elements_at_0_K_eV": {"Te": -0.75}, "in_equilibrium_with": ["solid K₅Te₃ from the Materials Project"]}, "opposite_growth": {"chemical_potentials_from_elements_at_0_K_eV": {"Te": -3.62}, "in_equilibrium_with": ["elemental K"], "adds_to_formation_energy_eV": 2.86}, "unpaired_electrons": {"+2": 0, "0": 0, "-1": 1, "-2": 0}, "capture_of_a_carrier": {"charge_before": -1, "captures": "hole", "zero_phonon_line_eV": 1.87, "relaxation_energy_eV": 1.03, "mean_phonon_energy_meV": null, "huang_rhys_factor": null, "classical_barrier_to_nonradiative_capture_eV": null, "emission_peak_if_radiative_eV": 0.85, "emission_width_at_300_K_eV": 0.54}}, "ground_state": {"method": "r²SCAN+rVV10", "program": "our DFT code", "energy_above_hull_meV_per_atom": 0, "magnetic_order": "none"}, "notes_on_the_results": {"notes": ["Aligned by the mean electrostatic potential, HSE06's valence-band top lies 0.28 eV below r²SCAN+rVV10's, and its conduction-band bottom 0.20 eV above r²SCAN+rVV10's, whose gap is 2.52 eV with the supercell's settings. These values leave out spin–orbit coupling, which narrows the ground state's gap by 0.21 eV. Unless it is said below, a deep level stays put while those edges move, so its depth changes by that edge's shift.", "The level (+2/0) takes more than one electron at once, but there the charge +1 lies 0.07 eV higher, so near that a negative U isn't shown.", "At a charge of −2, it has 8 K at 3.35 Å. At a charge of −1, with one unpaired electron and 56% of the atoms' spin on one Te, it has 8 K at 3.43 to 3.48 Å and 1 Te at 4.19 Å. At a charge of 0, it has 1 Te at 2.76 Å and 2 K at 3.27 Å, and one Te atom has moved 1.4 Å away from it. At a charge of +2, it has 3 Te at 3.06 Å and 2 K at 3.67 Å, and one K atom has moved 3.1 Å away from it.", "From its element at 0 K, whatever else that would form, it costs 0.75 eV less.", "At a charge of −1 the defect can capture a hole from the valence-band top, which frees 1.87 eV. The atoms then rearrange, by 82.0 amu^½ Å in mass-weighted distance, and give 1.03 eV to phonons, so the emission peaks at 0.85 eV. Of that relaxation, 0.16 eV is the correction for the cell's size, mostly for the ions' polarisation beyond it. The motion and its forces are only those within the cell. An atom moves by 1.5 Å or more, so that distance is too long if a like site lies nearer. By the forces that set off that motion, the phonons' mean energy is 4 meV, and so the Huang–Rhys factor is 242. That makes the band 0.16 eV wide at half its height in the cold, and 0.54 eV at 300 K. The two states' parabolas cross 0.17 eV up, which is the classical barrier to capture without light. Any error in HSE06's gap passes into these energies. One pair of parabolas doesn't describe so long a move, so the phonons' energy, the Huang–Rhys factor and the barrier can't be trusted. The hole is taken from its band's edge, though by this method it first traps itself in this crystal, by 0.30 eV, which would lower the zero-phonon line by as much. In our tests in GaN, this method's emission peaks were 0.15 to 0.9 eV too low.", "With the Fermi level at the valence-band top, the formation energy is 3.09 eV at a charge of +4. By these runs that charge is never stable, and in a larger cell the defect may not keep it.", "With the Fermi level less than 0.30 eV below the conduction-band bottom its energy is below zero, so it would form until it had pushed the Fermi level back.", "The size correction reaches 2.8 eV, so the energy at a charge of +3 is less sure. Each charge's spin was chosen at a k-point that splits degenerate levels, and in PBEsol unless another came close there, so a higher one may be the true one. At a charge of +2 it has pushed one K so far that it may have taken that atom's site, and left that atom as the interstitial. The two may then cost less apart. Only the nearest neighbours are listed, so longer bonds may be left out. HSE06 often makes so wide a gap too narrow, by a few tenths of an eV or, in the widest, by over 2 eV, so levels may lie further from one edge or both than is given, and one just inside the true gap may be missed. The edges' error also passes into the formation energies of charged states, and of those with a shallow or localised carrier.", "Another form of this crystal is 1 meV per atom lower, so this one may be unstable to a distortion that this supercell can't hold."], "on_the_method": {"known_error": "This sort of defect wasn't checked systematically, but donors' levels deeper than 0.1 eV were 0.4 eV from measured ones on average, and anion vacancies' 0.6 eV; formation energies were 0.5 eV off for Schottky and Frenkel pairs, nearly all in halides, and a like calculation of neutral oxygen vacancies was 0.8 eV off."}}, "run_times": {"this_property": ["Our DFT code, r²SCAN single point, 2 runs (3 atoms): 4 s (4×4×4 k-mesh) and 4 s (7×7×7 k-mesh) on 4 vCPUs (AMD EPYC).", "Our DFT code, r²SCAN single point with band energies, 2 runs (3 atoms, 4×4×4 k-mesh): 3 s (bands at 12 k-points) and 4 s (bands at 33 k-points) on 4 vCPUs (AMD EPYC).", "Our DFT code, HSE06 single point with band energies (3 atoms, 4×4×4 k-mesh, bands at 1 k-point): 10 s on 16 vCPUs (AMD EPYC).", "Our DFT code, r²SCAN single point with band energies (3 atoms, 5×5×5 k-mesh, bands at 4 k-points): 5 s on 4 vCPUs (AMD EPYC).", "Our DFT code, r²SCAN DFPT Γ-point phonons, permittivity and Born charges with their ground state (3 atoms, 5×5×5 k-mesh, further k-points of its own for the field's response): 17 s on 4 vCPUs (AMD EPYC).", "pydefect, finite-size charge corrections, 27 runs: 2 to 3 s each on 4 vCPUs, summing to 55 s.", "Its runs, timed or not, include those on the perfect crystal, and any on an element, but not those behind its hull of competing phases."]}}